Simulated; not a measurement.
{"formula": "CaGe2O5", "space_group": "Pbam", "property": "quasiparticle band gap", "method": {"name": "G₀W₀ from r²SCAN, without phonons or spin–orbit coupling, but for the values that name the coupling", "program": "dft", "known_error": "In our tests on 25 oxides such as SnO₂, CaO and LaAlO₃, G₀W₀ from r²SCAN missed 12 measured band gaps by 0.4 eV on average, either way, and lay 0.3 above 13 edges of absorption."}, "notes": ["For the gap with spin–orbit coupling, each band edge is moved as the coupling moves it in r²SCAN.", "Excitons absorb light below this gap: by some tens of meV in a covalent semiconductor, by up to several tenths of an eV in an oxide, and by 1 to 4 eV where molecular ions or separate groups, such as NO₂⁻ or VO₄³⁻, hold them.", "The DFT code gives the quasiparticle levels, and our own scripts extrapolate them in plane waves and k-points and interpolate them onto a denser mesh of k-points.", "Coordinates of k are in the reciprocal axes of the conventional cell.", "The remaining notes are on the crystal's structure and ground state.", "The measured crystal that matches it was made under high pressure, and may be only metastable at normal pressure."], "caution": "Some of these results are doubtful; see the notes after them.", "values": {"band_gap_eV": 5.72, "gap_type": "direct, or nearly so", "valence_top_at": "Γ", "conduction_bottom_at": "Γ", "least_direct_gap_eV": 5.72, "numerical_error_eV": 0.07, "quasiparticle_weight_at_valence_top": 0.79, "quasiparticle_weight_at_conduction_bottom": 0.84, "gap_between_the_same_states_in_r²SCAN_eV": 3.78, "gap_between_the_same_states_with_bare_exchange_eV": 13.4, "band_gap_with_spin_orbit_eV": 5.72, "least_direct_gap_with_spin_orbit_eV": 5.72}, "structure": {"cell": {"a": 7.314, "b": 8.294, "c": 5.722}, "sites": [["Ca", "4g", 0.1352, 0.3337, 0], ["Ge", "4e", 0, 0, 0.2466], ["Ge", "4h", 0.1086, 0.6458, 0.5], ["O", "4f", 0, 0.5, 0.2918], ["O", "4g", 0.1573, 0.0552, 0], ["O", "4h", 0.1567, 0.0719, 0.5], ["O", "8i", 0.1057, 0.7926, 0.2602]], "relaxed_in": "r²SCAN", "starting_structure": "a measured one from the Crystallography Open Database"}, "ground_state": {"method": "r²SCAN", "program": "dft", "energy_above_hull_meV_per_atom": 0, "band_gap_eV": 3.77, "magnetic_order": "none"}, "notes_on_the_results": {"notes": ["Other k-points, in another valley or along a flat band, lie so near an edge in energy that whether the gap is direct is too close to tell. Taken at face value, the valence band is 0.02 eV lower at the zone-boundary point k = (0, 0, 0.5) than at Γ.", "On 16 k-points, with the screening and the empty bands cut off at 100 eV, G₀W₀'s gap is an unconverged 5.46 eV. Extrapolating the mesh, from 8 and 16 points, changes that by −0.02 eV. Extrapolating the basis, by runs with harder PAW files and cutoffs of up to 260 eV on a coarser mesh, and by a remainder that is fitted to higher cutoffs in small cells, changes it by +0.28 eV. The numerical error is about ±0.07 eV, mostly from the basis.", "Spin–orbit coupling changes r²SCAN's gap by under 0.02 eV."]}, "run_times": {"this_property": ["G₀W₀@r²SCAN quasiparticle energies with their ground state, 4 runs (32 atoms): from 16 s (2 k-points, 924 bands, 100 eV screening cutoff) to 85 s (2 k-points, 1,807 bands, 165 eV screening cutoff) on 4 vCPUs (AMD EPYC), summing to 3.0 min.", "G₀W₀@r²SCAN quasiparticle energies with their ground state, 2 runs (32 atoms): 34 s (16 k-points, 924 bands, 100 eV screening cutoff) and 86 s (2 k-points, 3,441 bands, 260 eV screening cutoff) on 16 vCPUs (AMD EPYC).", "r²SCAN single point with band energies (32 atoms, 24 k-points, bands at 2 k-points): 10 s on 4 vCPUs (AMD EPYC).", "r²SCAN+SOC single point with band energies (32 atoms, 24 k-points, with a search for the band edges over many further k-points): 32 s on 16 vCPUs (AMD EPYC).", "Together these used 53 vCPU-minutes."]}}